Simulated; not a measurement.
{"formula": "MnRh2Zn", "space_group": "P4/mmm", "property": "electric field gradients and quadrupole couplings", "method": {"name": "r²SCAN", "program": "dft", "known_error": "In our tests on 74 crystals, none a known magnet or with a U, 83 quadrupole couplings lay typically 10% from the measured ones, but small ones can be far off, and in four salts with nearly degenerate d orbitals Fe's Mössbauer splittings were mostly 1.6 to 3 times too large."}, "notes": ["The gradients are for atoms at rest. Vzz is the tensor's principal value of largest size. A coupling is the size of eQVzz/h, for the isotope's tabulated quadrupole moment Q (Stone, IAEA, INDC(NDS)-0833, 2021).", "The gradients are those of the magnetic state, whose order, uneven filling of the orbitals or slight distortion can give a site a gradient or an asymmetry that the structure's symmetry forbids. Where it makes a site's atoms differ, the largest is given. An NQR line leaves out the hyperfine field of that order, which would split it.", "The remaining notes are on the crystal's structure and ground state.", "r²SCAN can give a metal moments that are too large, or that the real one lacks, and can choose the wrong order."], "caution": "Some of these results are doubtful; see the notes after them.", "values": {"sites": {"Mn": {"Vzz_1e21_V_per_m2": -0.15, "asymmetry": 0.89, "Vzz_axis": "at right angles to c", "isotope": "55Mn", "quadrupole_coupling_size_MHz": 1.16, "highest_NQR_line_MHz": 0.313}, "Rh": {"Vzz_1e21_V_per_m2": -1.46, "asymmetry": 0.96}, "Zn": {"Vzz_1e21_V_per_m2": -0.55, "asymmetry": 0.16, "isotope": "67Zn", "quadrupole_coupling_size_MHz": 1.61, "highest_NQR_line_MHz": 0.482}}}, "structure": {"cell": {"a": 3.008, "c": 5.988}, "sites": [["Mn", "1a", 0, 0, 0], ["Rh", "2h", 0.5, 0.5, 0.2521], ["Zn", "1b", 0, 0, 0.5]], "relaxed_in": "r²SCAN", "starting_structure": "a calculated one from the Open Quantum Materials Database"}, "ground_state": {"method": "r²SCAN", "program": "dft", "energy_above_hull_meV_per_atom": 6, "magnetic_order": "antiferromagnetic"}, "notes_on_the_results": {"notes": ["At Mn, a coarser mesh of k-points changes the gradient by 25%.", "By Löwdin's projections, Mn's d orbitals hold 5.49 electrons, and dxy + dx²−y² − (dxz + dyz)/2 − dz² is 0.00, with z along the axis of Vzz. These counts move charge from anions to cations, so they compare only between sites with like neighbours, and to about 0.03 electron. A positive imbalance makes Vzz more positive, but uneven p orbitals, which aren't counted, often outweigh it.", "At Rh and Zn, a coarser mesh of k-points may change the gradient by up to a quarter, or by 0.04 × 10²¹ V/m² where it is small.", "Where the asymmetry is near 1, Vzz's sign and axis say little.", "The remaining notes are on the crystal's structure and ground state.", "The crystal lies 6 meV per atom above another structure of this formula, one from the Materials Project in space group Fm-3m."]}, "run_times": {"this_property": ["r²SCAN single point with electric field gradients, 2 runs (16 atoms, spin-polarised): 31 s (864 k-points) and 42 s (384 k-points) on 16 vCPUs.", "r²SCAN single point (16 atoms, 384 k-points, spin-polarised): 56 s on 16 vCPUs (Intel Xeon).", "Together these used 34 vCPU-minutes."]}}